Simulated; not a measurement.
{"formula": "Hf2Au6Zn", "space_group": "C2/m", "property": "electric field gradients and quadrupole couplings", "method": {"name": "r²SCAN", "program": "dft", "known_error": "These runs use's own PAW data, which differ from the ground state's."}, "notes": ["The gradients are for atoms at rest. Vzz is the tensor's principal value of largest size. A coupling is the size of eQVzz/h, for the isotope's tabulated quadrupole moment Q (Stone, IAEA, INDC(NDS)-0833, 2021). A site's number counts its element's sites in the structure's order.", "Spin–orbit coupling is left out, which can move the gradients at and beside Hf and Au. In our tests it moved some heavy elements' by next to nothing, and Bi's in Bi₂Se₃ by over half."], "caution": "Some of these results are doubtful; see the notes after them.", "structure": {"cell": {"a": 4.945, "b": 15.085, "c": 4.949, "beta": 119.25}, "sites": [["Hf", "4g", 0, 0.1626, 0], ["Au", "4i", 0.3294, 0, 0.1725], ["Au", "8j", 0.1675, 0.3337, 0.3311], ["Zn", "2c", 0, 0, 0.5]], "relaxed_in": "r²SCAN", "starting_structure": "a calculated one from the Alexandria database"}, "values": {"sites": {"Hf": {"Vzz_1e21_V_per_m2": -7.7, "asymmetry": 0.51, "isotope": "177Hf", "quadrupole_coupling_size_MHz": 627, "highest_NQR_line_MHz": 131}, "Au1": {"Vzz_1e21_V_per_m2": 11.2, "asymmetry": 0.96, "Vzz_axis": "along b", "isotope": "197Au", "quadrupole_coupling_size_MHz": 148, "highest_NQR_line_MHz": 84.7}, "Au2": {"Vzz_1e21_V_per_m2": -14.6, "asymmetry": 0.58, "Vzz_axis": "at 80° to its shortest bond (to Hf)", "isotope": "197Au", "quadrupole_coupling_size_MHz": 192, "highest_NQR_line_MHz": 102}, "Zn": {"Vzz_1e21_V_per_m2": 0.91, "asymmetry": 0.52, "isotope": "67Zn", "quadrupole_coupling_size_MHz": 2.67, "highest_NQR_line_MHz": 0.764}}}, "ground_state": {"method": "r²SCAN", "program": "dft", "energy_above_hull_meV_per_atom": 19, "magnetic_order": "none"}, "notes_on_the_results": {"notes": ["By Löwdin's projections in the DFT code, Au1's d orbitals hold 9.68 electrons, and dxy + dx²−y² − (dxz + dyz)/2 − dz² is +0.07, with z along the axis of Vzz; Au2's d orbitals hold 9.59 electrons, and dxy + dx²−y² − (dxz + dyz)/2 − dz² is +0.04, with z along the axis of Vzz. These counts move charge from anions to cations, so they compare only between sites with like neighbours, and to about 0.03 electron. A positive imbalance makes Vzz more positive, but uneven p orbitals, which aren't counted, often outweigh it.", "The gradient at Au1 and Au2 is less sure than the known error says. Those of linear gold(I) were 11 to 38% too small, and those of square-planar gold(III) up to 1.9 mm/s off, most of all where the measured one is near zero.", "At Hf and Zn, a coarser mesh of k-points may change the gradient by up to a quarter, or by 0.04 × 10²¹ V/m² where it is small.", "Where the asymmetry is near 1, Vzz's sign and axis say little."]}, "run_times": {"this_property": ["r²SCAN single point with electric field gradients (9 atoms, 3,072 k-points): 2.4 min on 16 vCPUs (Intel Xeon).", "r²SCAN single point with electric field gradients on a coarser k-mesh as a check (9 atoms, 1,404 k-points): 42 s on 16 vCPUs (Intel Xeon).", "r²SCAN single point (9 atoms, 600 k-points): 24 s on 16 vCPUs (AMD EPYC).", "Together these used 55 vCPU-minutes."]}}